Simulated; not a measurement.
{"material": "amorphous SiO₂/largely crystalline HfO₂ with an oxide layer of Sr", "family": "dipole layers between amorphous silica and largely crystalline hafnia", "design": {"dopant": "Sr", "codopant": null, "share": 50}, "added_cations_1e14_per_cm2": {"Sr": 7.26}, "method": "Learned potentials made this structure. NEP89 quenched the two films, and PET-MAD relaxed them, and then, with every mass set to 25 u, melted the middle of the stack at 5000 K, held it at 3200 K for 4.5 ps, cooled it to 1400 K in 9 ps and then to 100 K, and relaxed it. r²SCAN at 500 eV (PAW, Γ point, dipole correction) then relaxed it for up to 12 steps, towards 0.12 eV/Å. Atoms tagged 0 stayed where the potentials put them, and those tagged 2 moved as one body. The undoped stacks' and crystalline oxides' values were calculated beforehand in the DFT code, with the same PAW files. A threshold shift is the vacuum step of a blank, which is the same stack with a layer of HfO₂, less this stack's.", "check_against_measurements": "This method missed its check: for six elements, differences between mean shifts were 0.32 V off, where 0.25 was allowed and predicting no change gives 0.44. That supports a large change's direction, and not its size. The other quantities are unchecked. Measured with Sr alone, in other stacks: the most negative of five caps of unknown dose (Kirsch et al., Applied Physics Letters, 2008), whose shifts were 0.25 to 0.6 V in size (Sivasubramani et al., VLSI Symposium 2007).", "limits": "There is no silicon channel, gate metal or fixed charge, and the layer was put at the interface by hand. The potentials have no explicit long-range electrostatics. PET-MAD's energies favour large dipoles more than r²SCAN's do, so it probably exaggerates differences between layers. The slab's free faces can set its gap. The melt's height is fixed by an assumed volume for each oxide, which the added thickness mostly repeats.", "note": "This is one small glass. Its step scatters from glass to glass by 0.6 to 1.2 V, depending on the layer, so only the mean of many is a prediction. A state's shares are as the DFT code divides it among the atoms, and another division would give other shares.", "zero_of_the_shifts": "The blank only adds HfO₂ to HfO₂, which should shift nothing, yet its vacuum step lies 0.26 ± 0.05 V from that of the stack with no layer, for an unknown cause. So the zero of these shifts is unsure by about that much, and those from the blank were mostly more negative than the measured ones.", "threshold_shift_of_all_cells_V": {"mean": -1.185, "standard_error": 0.085, "cells": 127, "mean_from_the_stack_with_no_layer": -0.909}, "r2SCAN": {"vacuum_step_hafnia_less_silica_eV": -0.152, "slab_gap_eV": 4.001, "highest_filled_state_shares": {"Si": 0.0, "O": 0.95, "Hf": 0.04, "Sr": 0.01}, "lowest_empty_state_shares": {"Si": 0.14, "O": 0.67, "Hf": 0.03, "Sr": 0.16}, "threshold_shift_V": -1.356, "largest_force_left_eV_per_angstrom": 0.107, "dopants": {"Sr": {"effective_coordination_number": 5.08, "oxygen_bond_angstrom": 2.508, "share_of_its_oxygens_on_Si": 0.57, "share_of_its_oxygens_on_Hf": 0.54}}, "Si_O_Si_bridges": 42, "oxygens_on_one_Si": 12, "O_O_bonds": 0}, "structure_from_the_learned_potentials": {"cell_angstrom": [10.5, 10.5, 29.0], "elements": "Si O O O O O O Si O Si O O Si O Si Si O O O O O O O Si O Si Si Si O Si O O Si O Si O O O Si Si O O O O O O Si Si O O O O O O Si Si O O O O O Si Si O O O O Si O Si O Si O Hf Hf O Hf Hf Hf O O Hf Hf O O Hf Hf O Hf O O O O O O O Hf O Hf Hf O O O Hf O O O O O O Hf O O Hf O O O Hf O O O Hf O O O Hf O Hf O O O O O O O Hf Hf O Hf Hf O O O O Sr Sr O O O Sr O Sr Sr Sr O O Sr O O Sr", "tags": "0001010101010001011001101010100111000001011010011110001100101100101111101222212122212212112121222111122122112211111112222221122111212121122121111111111111111111", "positions_angstrom": [[4.192, 7.309, 6.217], [10.113, 2.678, 6.893], [5.676, 0.878, 5.095], [5.105, 6.24, 14.371], [7.445, 2.252, 6.6], [4.462, 4.912, 12.222], [2.158, 2.069, 6.371], [4.595, 9.369, 11.54], [2.629, 6.923, 5.989], [2.336, 9.823, 16.442], [1.363, 6.406, 8.318], [3.766, 3.444, 10.033], [7.486, 5.762, 8.551], [6.693, 7.176, 8.438], [5.198, 10.013, 5.914], [8.626, 0.242, 9.74], [8.448, 8.192, 6.35], [7.794, 5.262, 10.085], [0.768, 6.521, 14.176], [10.499, 6.681, 5.95], [5.989, 3.708, 5.227], [5.013, 0.461, 11.278], [2.534, 5.758, 10.682], [3.377, 1.341, 7.167], [0.928, 7.828, 10.439], [1.363, 6.176, 6.69], [10.086, 8.502, 11.029], [5.959, 2.256, 5.977], [3.045, 9.277, 11.908], [1.162, 3.162, 7.053], [6.44, 9.789, 6.935], [6.732, 2.76, 11.646], [1.27, 6.326, 9.889], [9.934, 10.072, 10.586], [8.837, 1.728, 7.198], [5.156, 6.067, 5.857], [8.263, 9.516, 8.753], [6.666, 4.734, 7.597], [5.213, 7.354, 9.055], [7.106, 2.817, 13.278], [4.788, 8.552, 5.311], [5.413, 8.804, 12.822], [4.94, 5.902, 9.813], [4.737, 2.256, 7.077], [7.576, 0.383, 10.948], [1.644, 3.34, 8.609], [6.424, 5.077, 6.003], [6.388, 1.146, 11.737], [6.527, 1.222, 13.411], [3.78, 9.001, 16.453], [1.988, 10.15, 14.875], [8.926, 6.031, 7.868], [8.643, 1.626, 8.805], [3.774, 10.405, 6.583], [4.708, 4.739, 13.872], [9.133, 5.879, 10.767], [4.245, 7.67, 7.814], [7.83, 5.786, 5.502], [5.104, 8.492, 10.209], [1.404, 4.589, 6.366], [8.616, 2.959, 13.757], [9.87, 6.799, 13.483], [8.938, 6.659, 6.357], [8.978, 0.225, 6.585], [8.862, 7.508, 10.579], [2.813, 1.052, 8.664], [0.005, 5.35, 10.18], [2.488, 2.398, 9.659], [1.766, 1.982, 10.979], [3.929, 4.918, 10.671], [9.215, 5.724, 12.37], [8.029, 9.513, 7.143], [9.404, 9.662, 18.203], [9.464, 1.502, 23.478], [4.216, 9.335, 22.377], [0.717, 7.896, 23.902], [5.965, 1.5, 23.479], [0.521, 3.02, 18.321], [9.464, 6.751, 23.477], [4.19, 6.808, 20.111], [2.466, 8.219, 22.085], [7.714, 9.338, 22.381], [2.465, 6.748, 23.474], [3.16, 6.484, 17.853], [0.712, 5.456, 23.844], [0.715, 4.085, 22.376], [9.636, 5.539, 19.831], [7.71, 5.458, 23.851], [2.532, 0.301, 19.706], [0.486, 9.6, 20.282], [7.716, 2.65, 23.905], [8.581, 0.607, 15.418], [5.965, 2.971, 22.089], [5.83, 9.572, 18.251], [7.716, 7.9, 23.905], [4.214, 7.897, 23.903], [7.714, 4.088, 22.379], [2.408, 0.61, 17.479], [7.62, 8.501, 18.391], [5.883, 0.528, 19.701], [7.512, 8.434, 16.449], [2.465, 2.968, 22.084], [4.213, 2.647, 23.903], [4.245, 8.129, 18.553], [7.71, 0.209, 23.853], [9.453, 0.249, 21.894], [0.488, 3.072, 16.231], [4.186, 4.262, 20.229], [0.717, 2.647, 23.902], [2.46, 0.244, 21.892], [2.609, 5.493, 19.603], [9.135, 7.136, 18.705], [4.333, 9.578, 20.273], [9.167, 2.412, 15.676], [7.752, 3.515, 16.394], [2.436, 8.932, 18.916], [0.788, 1.5, 19.641], [0.716, 9.335, 22.377], [9.464, 8.223, 22.089], [5.96, 0.248, 21.893], [0.712, 0.206, 23.846], [4.215, 4.086, 22.376], [2.462, 5.494, 21.892], [7.703, 9.617, 20.196], [6.258, 1.603, 17.891], [5.965, 6.748, 23.478], [5.959, 5.497, 21.891], [5.764, 5.475, 19.798], [0.7, 4.216, 20.219], [2.241, 4.052, 18.126], [4.215, 0.206, 23.849], [7.677, 1.712, 20.025], [5.966, 8.222, 22.09], [4.1, 1.507, 19.572], [9.453, 5.498, 21.892], [7.582, 3.081, 18.419], [9.37, 0.539, 19.724], [9.465, 2.973, 22.089], [2.465, 1.499, 23.476], [0.478, 8.366, 18.708], [4.215, 5.455, 23.848], [0.899, 6.674, 19.711], [7.696, 4.583, 20.175], [9.48, 4.353, 18.272], [4.171, 2.78, 17.49], [6.946, 5.901, 16.189], [5.983, 4.36, 18.139], [1.108, 8.715, 16.801], [9.281, 1.833, 17.975], [6.263, 10.403, 15.87], [6.228, 7.002, 18.521], [1.501, 0.429, 12.567], [9.631, 9.083, 15.48], [3.262, 8.039, 14.06], [6.172, 3.952, 13.96], [8.573, 7.017, 14.398], [6.696, 6.885, 12.602], [10.105, 8.34, 12.669], [3.611, 4.063, 14.791], [1.841, 5.18, 15.959]]}, "structure_after_r2SCAN": {"cell_angstrom": [10.5, 10.5, 29.0], "elements": "Si O O O O O O Si O Si O O Si O Si Si O O O O O O O Si O Si Si Si O Si O O Si O Si O O O Si Si O O O O O O Si Si O O O O O O Si Si O O O O O Si Si O O O O Si O Si O Si O Hf Hf O Hf Hf Hf O O Hf Hf O O Hf Hf O Hf O O O O O O O Hf O Hf Hf O O O Hf O O O O O O Hf O O Hf O O O Hf O O O Hf O O O Hf O Hf O O O O O O O Hf Hf O Hf Hf O O O O Sr Sr O O O Sr O Sr Sr Sr O O Sr O O Sr", "tags": "0001010101010001011001101010100111000001011010011110001100101100101111101222212122212212112121222111122122112211111112222221122111212121122121111111111111111111", "positions_angstrom": [[4.192, 7.309, 6.217], [10.113, 2.678, 6.893], [5.676, 0.878, 5.095], [4.902, 6.3, 14.266], [7.445, 2.252, 6.6], [4.336, 4.893, 12.146], [2.158, 2.069, 6.371], [4.546, 9.435, 11.478], [2.629, 6.923, 5.989], [2.062, 9.896, 16.215], [1.363, 6.406, 8.318], [3.805, 3.438, 9.936], [7.486, 5.762, 8.551], [6.693, 7.176, 8.438], [5.198, 10.013, 5.914], [8.594, 0.25, 9.744], [8.448, 8.192, 6.35], [7.76, 5.225, 10.063], [0.799, 6.51, 13.959], [10.499, 6.681, 5.95], [5.989, 3.708, 5.227], [4.963, 0.504, 11.099], [2.497, 5.724, 10.62], [3.377, 1.341, 7.167], [0.871, 7.801, 10.452], [1.363, 6.176, 6.69], [10.014, 8.479, 11.001], [5.959, 2.256, 5.977], [2.989, 9.333, 11.79], [1.162, 3.162, 7.053], [6.44, 9.789, 6.935], [6.692, 2.826, 11.416], [1.22, 6.307, 9.883], [9.898, 10.063, 10.576], [8.837, 1.728, 7.198], [5.156, 6.067, 5.857], [8.263, 9.516, 8.753], [6.666, 4.734, 7.597], [5.213, 7.354, 9.055], [7.041, 2.959, 13.053], [4.788, 8.552, 5.311], [5.352, 8.955, 12.802], [4.919, 5.898, 9.769], [4.737, 2.256, 7.077], [7.54, 0.406, 10.942], [1.644, 3.34, 8.609], [6.424, 5.077, 6.003], [6.3, 1.233, 11.6], [6.321, 1.426, 13.26], [3.486, 9.048, 16.24], [1.791, 10.238, 14.646], [8.926, 6.031, 7.868], [8.643, 1.626, 8.805], [3.774, 10.405, 6.583], [4.652, 4.771, 13.764], [9.079, 5.863, 10.746], [4.245, 7.67, 7.814], [7.83, 5.786, 5.502], [5.112, 8.476, 10.218], [1.404, 4.589, 6.366], [8.558, 3.004, 13.515], [9.829, 6.782, 13.438], [8.938, 6.659, 6.357], [8.978, 0.225, 6.585], [8.81, 7.487, 10.511], [2.813, 1.052, 8.664], [-0.043, 5.334, 10.168], [2.512, 2.409, 9.642], [1.793, 2.063, 10.976], [3.899, 4.907, 10.593], [9.126, 5.734, 12.34], [8.029, 9.513, 7.143], [9.072, 9.724, 17.9], [9.112, 1.57, 23.199], [3.865, 9.403, 22.098], [0.366, 7.964, 23.623], [5.614, 1.568, 23.2], [0.209, 3.104, 18.106], [9.112, 6.819, 23.198], [3.845, 6.865, 19.835], [2.114, 8.286, 21.806], [7.362, 9.406, 22.102], [2.114, 6.816, 23.195], [2.82, 6.539, 17.578], [0.36, 5.523, 23.565], [0.364, 4.152, 22.097], [9.278, 5.612, 19.547], [7.358, 5.526, 23.572], [2.216, 0.366, 19.444], [0.121, 9.64, 19.998], [7.365, 2.718, 23.625], [8.285, 0.679, 15.149], [5.614, 3.038, 21.81], [5.5, 9.645, 17.972], [7.365, 7.967, 23.626], [3.863, 7.964, 23.624], [7.362, 4.156, 22.1], [2.136, 0.681, 17.239], [7.276, 8.588, 18.092], [5.558, 0.58, 19.444], [7.158, 8.507, 16.141], [2.114, 3.036, 21.805], [3.862, 2.715, 23.624], [3.922, 8.198, 18.291], [7.359, 0.277, 23.574], [9.102, 0.317, 21.614], [0.253, 3.131, 16.02], [3.855, 4.327, 19.952], [0.366, 2.714, 23.623], [2.109, 0.312, 21.613], [2.274, 5.563, 19.342], [8.776, 7.197, 18.406], [4.01, 9.633, 19.991], [8.928, 2.448, 15.481], [7.45, 3.506, 16.117], [2.101, 8.994, 18.671], [0.467, 1.55, 19.381], [0.364, 9.402, 22.097], [9.112, 8.291, 21.81], [5.609, 0.316, 21.614], [0.36, 0.274, 23.567], [3.864, 4.154, 22.097], [2.11, 5.562, 21.612], [7.368, 9.672, 19.909], [5.949, 1.649, 17.632], [5.614, 6.816, 23.199], [5.608, 5.565, 21.612], [5.424, 5.531, 19.529], [0.334, 4.283, 19.941], [1.951, 4.083, 17.91], [3.864, 0.273, 23.57], [7.36, 1.77, 19.761], [5.615, 8.289, 21.81], [3.786, 1.566, 19.332], [9.101, 5.566, 21.613], [7.264, 3.122, 18.162], [9.047, 0.584, 19.453], [9.113, 3.04, 21.81], [2.114, 1.567, 23.197], [0.149, 8.422, 18.425], [3.863, 5.522, 23.568], [0.549, 6.724, 19.404], [7.357, 4.636, 19.9], [9.135, 4.427, 17.98], [3.882, 2.813, 17.234], [6.8, 5.913, 16.085], [5.683, 4.416, 17.866], [0.815, 8.819, 16.534], [8.987, 1.893, 17.717], [5.952, 10.518, 15.581], [5.907, 7.075, 18.277], [1.318, 0.434, 12.428], [9.32, 9.183, 15.287], [3.069, 8.07, 13.936], [6.226, 4.213, 13.687], [8.582, 6.945, 14.423], [6.634, 7.003, 12.66], [9.96, 8.336, 12.634], [3.683, 3.95, 14.714], [1.744, 5.109, 15.714]]}, "run_times": ["melt and quench of 2 cells with the learned potential PET-MAD, 64 runs (160 atoms): 2,060 to 5,392 s each on 4 vCPUs (AMD EPYC, Intel Xeon).", "r²SCAN relaxation, 127 runs (160 atoms): 83 to 706 s each on 16 vCPUs (AMD EPYC, Intel Xeon).", "HSE06 single point, 4 runs (160 atoms): 406 to 810 s each on 16 vCPUs (AMD EPYC, Intel Xeon)."]}